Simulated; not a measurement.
{"formula": "TiMnSi", "space_group": "P-62m", "property": "magnetic ground state among collinear orders", "method": {"name": "r²SCAN", "program": "dft", "known_error": "On metals of V to Ni other than oxides and halides in our tests, it told rightly whether a magnet has a net moment or is an antiferromagnet in 82 of 96, made strong magnets' net moments 14% too large on average, and gave moments to 13 of 22 that have no magnetic order. Its competing phases and elements may have used one too. Put on one zero, their energies agreed within 0.13 meV per atom in nine of ten, but about one magnetic run in fifty ended in another state."}, "notes": ["The moments are spins alone, and a site's is that within a sphere whose radius is about 0.4 of its atom's shortest bond.", "A label such as Si1 counts that element's sites, in the structure's order.", "The polarisation is averaged over about 0.1 eV.", "Moments that are too large can reverse the polarisation's sign, as they do in iron.", "In our tests r²SCAN made most magnetic metals' net moments too large, a few by over half. A weak moment can be several times too large, and even a large one may not be real.", "r²SCAN's large moments on Mn made several metals' volumes over 5% too large in our tests."], "caution": "Some of these results are doubtful; see the notes after them.", "structure": {"cell": {"a": 6.452, "c": 3.564}, "sites": [["Ti", "3f", 0.4139, 0, 0], ["Mn", "3g", 0.7502, 0, 0.5], ["Si", "1a", 0, 0, 0], ["Si", "2d", "1/3", "2/3", 0.5]], "relaxed_in": "r²SCAN", "starting_structure": "a calculated one from the Alexandria database"}, "values": {"magnetic_order": "ferrimagnetic", "kind_of_order_is_decided_in_this_method": true, "net_moment_μB_per_formula_unit": 2.47, "magnetisation_T": 0.67, "site_moments_μB": {"Ti": -0.52, "Mn": 3.07, "Si1": -0.09}, "spin_polarisation_at_fermi_level_percent": 29, "list_of_orders": [{"order": "parallel spins on Mn with Ti opposed", "energy_meV_per_magnetic_atom": 0}, {"order": "spins opposed in none of the Mn–Mn pairs at 2.79 Å, half at 3.56 Å and none at 4.27 Å", "energy_meV_per_magnetic_atom": 97}, {"order": "spins opposed in 2/3 of the Mn–Mn pairs at 2.79 Å, none at 3.56 Å and 1/3 at 4.27 Å", "energy_meV_per_magnetic_atom": 98}, {"order": "spins opposed in none of the Mn–Mn pairs at 2.79 Å, none at 3.56 Å and 2/3 at 4.27 Å", "energy_meV_per_magnetic_atom": 103}]}, "ground_state": {"method": "r²SCAN", "program": "dft", "energy_above_hull_meV_per_atom": 0}, "notes_on_the_results": {"notes": ["By their coarse meshes of k-points, the list's energies can be several meV off.", "This is the lowest state found from 16 collinear starts. The list's distances and energies, per Mn, are from rougher runs with fewer k-points, on the structure relaxed from parallel spins. With the two compared states relaxed and with the full k-points, the best other state whose large spins aren't parallel (spins opposed in 2/3 of the pairs at 2.79 Å, none at 3.56 Å and 1/3 at 4.27 Å) lies 80 meV per Mn higher. The list leaves out further states, from +145 up."]}}